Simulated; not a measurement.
{"formula": "PbF2", "space_group": "Fm-3m", "property": "lattice thermal conductivity", "of": {"temperature_K": 600}, "method": {"name": "the phonons' Boltzmann equation with three-phonon, four-phonon and isotope scattering, and wave-like tunnelling between branches, on forces from r²SCAN", "program": "The DFT code, phono3py 4.13 and FourPhonon 1.3, with our own scripts for the force constants", "known_error": "In our tests near 300 K, some in PBEsol, crystals that were too anharmonic for this method or had imaginary modes came out at 0.3 to 4 times the measured value."}, "notes": ["Wavevectors q are in the reciprocal axes of the conventional cell.", "The vibrations are calculated without spin–orbit coupling, which can shift them with such heavy atoms.", "The remaining notes are on the crystal's structure and ground state.", "Without spin–orbit coupling, the gap in r²SCAN of a halide of Tl or Pb is typically about 10% too narrow.", "With spin–orbit coupling a gap in r²SCAN is usually too narrow, so it needn't be nearer the real one than the gap without."], "caution": "Some of these results are doubtful; see the notes after them.", "values": {"conductivity_W_per_m_K": null}, "structure": {"cell": {"a": 5.921}, "sites": [["Pb", "4a", 0, 0, 0], ["F", "8c", 0.25, 0.25, 0.25]], "relaxed_in": "r²SCAN", "starting_structure": "a measured one from the Crystallography Open Database"}, "measured": ["The measured thermal conductivity of the lattice is 1.4 W/(m K), at 300 K, on a single crystal (Popov et al., Ionics, 2017).", "Defects scatter too, so a real sample's value tends to lie below a perfect crystal's."], "ground_state": {"method": "r²SCAN", "program": "dft", "energy_above_hull_meV_per_atom": 0, "magnetic_order": "none"}, "notes_on_the_results": {"notes": ["The conductivity isn't settled, since in displacements as large as thermal motion's at 600 K the cubic forces are 35.5% of the harmonic ones, and we trust force constants of the lattice at rest only up to 30%. The fitted force constants give no imaginary phonon.", "Its phonons' widths are on average 54.0% of their frequencies, counting none as over 100%, where we trust this perturbation theory only up to 8%. Without four-phonon scattering, whose calculated rates are unsure once they are so high, the mean width would be 29.5%. The solution itself came to 0.90 W/(m K), as a mean over directions. That and the figures below may be far off, and count as no values. In our tests, crystals that were too anharmonic mostly came out at 0.4 to 0.9 times their measured conductivities, but CuI at 4 times. The force constants were fitted to the forces in 70 randomly displaced supercells, with Born charges found by perturbation theory with r²SCAN.", "The heat capacity is 2.36 MJ/(m³ K). In displacements as large as classical thermal motion's, the cubic forces are 35% of the harmonic ones. The strongest bonds set that figure, which says little of a loosely held atom. Over all the modes, most of which carry little heat, the phonons' widths are on average 54.0% of their frequencies, and would be 29.5% without four-phonon scattering. Four-phonon collisions make 34% of the scattering of those that carry the heat.", "Half of the heat is carried by phonons below 40 cm⁻¹, and nine tenths below 175, in a spectrum that reaches 329. Half is carried by free paths of over 2.4 nm, in modes that hold 1.4% of the heat capacity. Half is carried by phonons that are faster than 1.8 km/s, and half by those that live longer than 1.6 ps. These medians follow whichever modes still carry the heat, so more scattering can raise them.", "By frequency, in steps of 20 cm⁻¹ from zero, the shares of the heat are 17, 35, 12, 8, 6, 4, 3, 3, 3 and 5%, with 4% above 200. By branch, counted from the lowest at each wavevector, the first 6 carry 18, 33, 30, 3, 3 and 6%, and the other 3 together 9%.", "These are the 8 modes with the largest shares of the heat on this mesh of 4,913 wavevectors, each with its number of equivalent wavevectors, its frequency, speed and lifetime, and their joint share: branch 3 at q = (1/17, 1/17, 1/17), ×8, 21 cm⁻¹, 3.6 km/s, 9.6 ps, 7.8%; branch 3 at q = (2/17, 0, 0), ×6, 25 cm⁻¹, 3.7 km/s, 7.9 ps, 4.6%; branch 1 at q = (1/17, 1/17, 1/17), ×8, 10 cm⁻¹, 1.8 km/s, 16 ps, 3.1%; branch 2 at q = (1/17, 1/17, 1/17), ×8, 10 cm⁻¹, 1.8 km/s, 16 ps, 3.1%; branch 3 at q = (3/17, 1/17, 1/17), ×24, 40 cm⁻¹, 3.5 km/s, 1.8 ps, 3.0%; branch 3 at q = (2/17, 2/17, 0), ×12, 34 cm⁻¹, 3.5 km/s, 2.9 ps, 2.6%; branch 2 at q = (3/17, 1/17, 1/17), ×24, 19 cm⁻¹, 1.7 km/s, 6.1 ps, 2.4%; branch 1 at q = (3/17, 1/17, 1/17), ×24, 19 cm⁻¹, 1.7 km/s, 5.9 ps, 2.1%. The modes nearest Γ also stand for the longer waves that the mesh misses, so their shares, and those of the lowest frequencies, depend on the mesh. The four-phonon rates are sampled at random, so the lifetime and share of a mode that is scattered mostly that way can be far off.", "It would be 26% higher without four-phonon scattering, the same with one isotope of each element, and the same by relaxation times, which treat every collision as resisting the flow. Tunnelling between modes gives 58% of it, or 0.52 W/(m K), which is left out of the shares of the heat above. Our own correction for the longest sound waves, which phono3py's mesh samples poorly, gives 5% of the conductivity. In grains of 100 nm, whose walls scatter every phonon, it is 0.86 W/(m K), or 96% as much. That includes 0.52 W/(m K) of tunnelling, which was calculated again with the walls' scattering added to the modes' widths. Of the heat in those grains, tunnelling aside, half is carried below 42 cm⁻¹ and nine tenths below 180, and the lowest three branches carry 78%. Tunnelling isn't calculated again for the mean values without four-phonon scattering and with one isotope of each element, but is held at 0.52 W/(m K).", "By the fitted force constants, the lowest optical mode at Γ is 105 cm⁻¹, with 85% of its kinetic energy on F and 15% on Pb; and the lowest mode of the waves that double the cell, at L, is 47 cm⁻¹, moving the atoms mostly across the wavevector, with 100% of its kinetic energy on Pb. A mode can be low because its atoms are heavy, so these shares needn't show which atom is held most loosely.", "At 600 K its phonons are strongly damped. Heat then also shifts their frequencies, which is left out, and can change the value by a third or more.", "A separate calculation of its harmonic spectrum, by frozen waves, found no imaginary mode at its own wavevectors."]}, "run_times": {"this_property": ["Drawing of randomly displaced supercells: 1 s on 4 vCPUs (AMD EPYC).", "r²SCAN single point, 74 runs: from 7 s (18 atoms, 2×2×2 k-mesh) to 24 s (30 atoms, 12 k-points) on 4 vCPUs (AMD EPYC), summing to 14 min.", "r²SCAN DFPT permittivity and Born charges with their ground state (3 atoms, 6×6×6 k-mesh, further k-points of its own for the field's response): 7 s on 4 vCPUs (AMD EPYC).", "phono3py and FourPhonon, phonon Boltzmann transport with three-phonon scattering and randomly sampled four-phonon processes, after a fit of force constants to given forces (3 atoms, 4,913 three-phonon q-points): 95 s on 16 vCPUs (AMD EPYC).", "Together these used 82 vCPU-minutes."]}}